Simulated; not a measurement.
{"formula": "Sc6Te3Se2S", "space_group": "C2/m", "property": "Bader charges", "method": {"name": "r²SCAN, with Bader's analysis of the density", "program": "our DFT code", "known_error": "In our tests on over 100 crystals, our DFT code's and VASP's mean charges of an element differed by 0.01 e in the median, and by about 0.3 e at most, in perchlorates, where our DFT code's match a calculation with all the electrons."}, "notes": ["A Bader charge is not an oxidation state: in a salt it's usually smaller, and in an alloy it also counts how the atoms share the space.", "Our own script averages the atoms' charges, and gives any maximum of the density on a bond between two like atoms of a non-metal or metalloid to those atoms.", "Electrons between the atoms, as in an electride, count as an atom's unless the density has a maximum there.", "The values leave out spin–orbit coupling."], "caution": "The crystal's structure or ground state is in some doubt; see the notes after the results.", "structure": {"cell": {"a": 6.865, "b": 11.898, "c": 6.965, "beta": 109}, "sites": [["Sc", "4i", 0.2702, 0, 0.7125], ["Sc", "8j", 0.2193, 0.3495, 0.7071], ["Te", "2a", 0, 0, 0], ["Te", "4g", 0, 0.3268, 0], ["Se", "4h", 0, 0.1658, 0.5], ["S", "2d", 0, 0.5, 0.5]], "relaxed_in": "r²SCAN", "starting_structure": "a calculated one from the Alexandria database"}, "values": {"mean_charges_e": {"Sc": 1.54, "Te": -1.33, "Se": -1.52, "S": -2.17}, "mean_basin_volumes_Å3": {"Sc": 12.0, "Te": 36.7, "Se": 30.2, "S": 26.3}}, "ground_state": {"method": "r²SCAN", "program": "our DFT code", "energy_above_hull_meV_per_atom": 38, "magnetic_order": "none"}, "notes_on_the_results": {"notes": ["The remaining notes are on the crystal's structure and ground state.", "The ground state's bands, in r²SCAN, touch or overlap only slightly, and that functional can close a real gap."]}, "run_times": {"this_property": ["Our DFT code, r²SCAN single point with Bader charges (12 atoms, 7×7×7 k-mesh): 24 s on 16 vCPUs (Intel Xeon)."]}}